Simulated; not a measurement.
{"property": "core-level binding energies and their shifts (XPS)", "surface": "bare W(110)", "species": "HfBr4 (hafnium tetrabromide), adsorbed whole. Its Hf is bonded to 1 W of the surface; 2 of its Br are each bonded to 1 W of the surface; 2 of its Br are each bonded to 2 W of the surface.", "structure_from": "r²SCAN+rVV10 in our DFT code relaxed it, after a search with a learned potential. It's the lowest structure found in which the adsorbate stays whole, but the search also met a lower product of a reaction. In that functional it lies at -3.64 eV from the clean slab and the free adsorbate.", "series": ["Core levels after adsorption of compounds of Hf on bare W(110), changing the ligands", "Core levels after adsorption of the compounds MBr4 on bare W(110), changing the central atom M", "Core levels after adsorption of HfBr4 on the close-packed faces of bare metals, changing the metal", "Core levels after adsorption of HfBr4 on the metals, nitrides and oxides that meet in selective deposition, changing the surface"], "slab": "The slab was cut from the bulk crystal, with 4 atomic layers. The lowest 2 are held at the bulk's places. Here its cell has 64 W, Hf and 4 Br in all, on 1.13 nm², which makes 0.88 of the added species per nm².", "definition": "A binding energy is the energy that takes one electron out of that atom's core shell, with the other electrons relaxed and the nuclei held, as in the main line of an X-ray photoelectron spectrum (XPS). It counts from the Fermi level. For a shift from a gas, the clean face's work function is added. A shift is this line less the other, so that a positive one is a higher binding energy. Its initial-state part is the change in the depth of the shell's Kohn–Sham level without a hole, and its final-state part is the rest, which is negative where the hole is better screened. Satellites, multiplets and vibrations are left out.", "method": "Plane-wave PAW DFT in VASP 6.6.1, in r²SCAN, RPBE and PBEsol, all on that one structure, with a cutoff of 450 eV, real-space projectors, Gaussian smearing of 0.15 eV, a Γ-centred 3×3 mesh, and the Coulomb kernel cut off across the vacuum. The PAW files are W_sv_GW, Hf_sv_GW and Br_GW. Each energy is the difference of two self-consistent total energies, with and without the hole (ΔSCF). The hole is spherical and has no spin, and the rest of the core is frozen. The runs have no spin. The electron goes to the Fermi level. Our own classical correction, for a charge and its mirror image with the calculated dipole, takes out the repulsion of the hole's periodic images. Charges are Bader's, from critic2, and count the hole's own. They're only a rough guide to a shift, since a hole makes its atom's basin swell, and the border between two atoms of one element moves easily. So a species' gain of Bader electrons overstates what the hole draws from the slab, most of all where its atom is bonded to the surface. A bond here is a distance within about 0.4 Å of the sum of two covalent radii.", "scale": "The calculation gives only differences, so each functional is made to match one measured line of each element, which no shift depends on: Hf 4f7/2 at 14.2 eV from the Fermi level in hafnium (as given by the X-Ray Data Booklet); Br 3d5/2 at 77.36 eV in HBr gas (as given by Beach, 1985); W 4f7/2 at 31.4 eV from the Fermi level in tungsten (as given by the X-Ray Data Booklet).", "known_errors": "Our lab check was on faces of metals, clean and with atoms or small molecules. r²SCAN missed 19 measured shifts of the substrate's own top atoms by 0.07 eV on average, or 20% of their mean size (RPBE by 0.06 eV and PBEsol by 0.06 eV), and by 0.1 at most, and had the right sign in 15 of the 15 of 0.2 eV or more. It missed 34 binding energies by 0.20 eV on average, or 0.05% (RPBE by 0.26 eV and PBEsol by 0.27 eV), and by 0.7 at most. In a change of those from one species or surface to another it missed by 0.29 eV, or 23% of the changes' mean size. That met our own marks. It had no case like this one, with such a species on this sort of substrate, so these values' errors may be larger. A transition metal's own line in a compound is less sure: r²SCAN missed 6 measured shifts of Ti, Cr, Fe and Co between gases by 0.45 eV on average, or 18% (HSE06 by 0.30 eV). The scale of Hf is set in a metallic crystal, and carries over to other materials less well. On such scales r²SCAN's binding energies of gases were off from measurements by -0.1 to +0.1 eV for Sn, -1.2 to -0.3 eV for Ti, -1.1 to -0.3 eV for Cr, +0.3 to +0.4 eV for Fe and +0.2 to +0.9 eV for Co (at most 0.3%), and no other element was tested. A distance between such a line and another element's has that error too, and shifts between like compounds should be surer. On the molecules by which we chose the PAW files, r²SCAN's shifts differed on average from those of all-electron PySCF, whose whole core relaxes, by 0.04 eV for Hf (2%; 3 molecules; 0.25 eV in the final-state part alone), 0.08 eV for Br (3%; 4 molecules; 0.01 eV in the final-state part alone) and 0.07 eV for W (1%; 4 molecules; 0.03 eV in the final-state part alone). In tests on Al, Cu or Ru, a line moved by 0.02 eV on average and 0.07 at most with the holes twice as far apart, at the same coverage (6 holes, in PBEsol); by 0.01 eV on average and 0.02 at most with a finer k-mesh (6 holes, in PBEsol); by 0.04 eV on average and 0.14 at most with a cutoff of 600 eV and exact projectors (6 holes, in r²SCAN). At the top of a tall species the holes' distance moved one by 0.11 eV. No thicker slab of a metal was tested. No shift of a surface species from a free molecule was checked against measurements, and such a one also has the error of the face's vacuum level. The lines are for this coverage, and include the field of the species in the other cells. In three PBEsol tests outside metals, a quarter of the coverage moved a line by 0.14 to 0.37 eV, or 14 to 27% of the species' change to the vacuum level. A line also depends on its structure: bonds 0.02 Å shorter moved one molecule's Hf 4f by 0.22 eV.", "substrate": {"about": "Its own lines are of a hole in a supercell of 64 atoms of the bulk crystal, at the slab's calculated lattice. The scales' crystals have lattices of their own, so even a pure metal's line can differ a little from the one that sets its scale.", "binding_energy_eV": {"W 4f7/2": {"r²SCAN": 31.39, "RPBE": 31.39, "PBEsol": 31.39}}, "clean_face's_work_function_eV": {"r²SCAN": 4.92, "RPBE": 4.68, "PBEsol": 4.92}, "work_function_with_the_species_in_r²SCAN_eV": 4.42}, "lines": [{"line": "Hf 4f7/2", "atom": "Hf1", "which_is": "Hf in HfBr4, bonded to 4 Br, and to W of the surface", "atoms_like_it_with_itself": 1, "bond_lengths_ang": {"Br": [2.65, 2.65, 2.7, 2.71], "surface W": [2.53]}, "height_over_the_clean_face's_outermost_heavy_atom_ang": 2.3, "binding_energy_eV": {"r²SCAN": 15.33, "RPBE": 15.22, "PBEsol": 15.18}, "shifts": [{"from": "free HfBr4's Hf bonded to 4 Br", "eV": {"r²SCAN": -3.63, "RPBE": -3.57, "PBEsol": -3.4}, "initial-state_part_in_r²SCAN_eV": -0.78, "final-state_part_in_r²SCAN_eV": -2.85}], "in_r²SCAN": {"bader_charge_without_and_with_the_hole_e": [1.64, 1.24], "species'_gain_of_bader_electrons_with_the_hole": 1.23, "correction_for_the_hole's_images_already_included_eV": 0.0}}, {"line": "Br 3d5/2", "atom": "Br2", "which_is": "Br in HfBr4, bonded to Hf, and to 2 W of the surface", "atoms_like_it_with_itself": 2, "bond_lengths_ang": {"Hf": [2.7], "surface W": [2.78, 2.86]}, "height_over_the_clean_face's_outermost_heavy_atom_ang": 2.5, "binding_energy_eV": {"r²SCAN": 69.76, "RPBE": 69.82, "PBEsol": 69.8}, "shifts": [{"from": "free HfBr4's Br bonded to Hf", "eV": {"r²SCAN": -1.51, "RPBE": -1.59, "PBEsol": -1.47}, "initial-state_part_in_r²SCAN_eV": 1.03, "final-state_part_in_r²SCAN_eV": -2.54}], "in_r²SCAN": {"bader_charge_without_and_with_the_hole_e": [-0.6, -0.07], "species'_gain_of_bader_electrons_with_the_hole": 0.62, "correction_for_the_hole's_images_already_included_eV": -0.01}}, {"line": "Br 3d5/2", "atom": "Br3", "which_is": "Br in HfBr4, bonded to Hf, and to W of the surface", "atoms_like_it_with_itself": 2, "bond_lengths_ang": {"Hf": [2.65], "surface W": [2.75]}, "height_over_the_clean_face's_outermost_heavy_atom_ang": 2.9, "binding_energy_eV": {"r²SCAN": 69.22, "RPBE": 69.3, "PBEsol": 69.28}, "shifts": [{"from": "free HfBr4's Br bonded to Hf", "eV": {"r²SCAN": -2.04, "RPBE": -2.11, "PBEsol": -1.99}, "initial-state_part_in_r²SCAN_eV": 0.35, "final-state_part_in_r²SCAN_eV": -2.39}], "in_r²SCAN": {"bader_charge_without_and_with_the_hole_e": [-0.61, -0.04], "species'_gain_of_bader_electrons_with_the_hole": 0.64, "correction_for_the_hole's_images_already_included_eV": -0.02}}, {"line": "W 4f7/2", "atom": "W4", "which_is": "surface W bonded to 10 W, and to Br of the species", "atoms_like_it_with_itself": 6, "bond_lengths_ang": {"W": "2.71 to 3.17", "species Br": [2.86]}, "height_over_the_clean_face's_outermost_heavy_atom_ang": 0.0, "binding_energy_eV": {"r²SCAN": 31.25, "RPBE": 31.26, "PBEsol": 31.27}, "shifts": [{"from": "the substrate's own line", "eV": {"r²SCAN": -0.14, "RPBE": -0.13, "PBEsol": -0.12}, "initial-state_part_in_r²SCAN_eV": 0.04, "final-state_part_in_r²SCAN_eV": -0.18}], "in_r²SCAN": {"bader_charge_without_and_with_the_hole_e": [0.1, -0.47], "range_of_the_like_atoms'_initial-state_shifts_from_this_one_eV": [-0.04, 0.09], "correction_for_the_hole's_images_already_included_eV": 0.0}}, {"line": "W 4f7/2", "atom": "W5", "which_is": "surface W bonded to 10 W, and to Hf of the species", "atoms_like_it_with_itself": 1, "bond_lengths_ang": {"W": "2.59 to 3.17", "species Hf": [2.53]}, "height_over_the_clean_face's_outermost_heavy_atom_ang": -0.2, "binding_energy_eV": {"r²SCAN": 30.53, "RPBE": 30.6, "PBEsol": 30.61}, "shifts": [{"from": "the substrate's own line", "eV": {"r²SCAN": -0.86, "RPBE": -0.79, "PBEsol": -0.78}, "initial-state_part_in_r²SCAN_eV": -0.83, "final-state_part_in_r²SCAN_eV": -0.03}], "in_r²SCAN": {"bader_charge_without_and_with_the_hole_e": [-0.38, -0.99], "correction_for_the_hole's_images_already_included_eV": 0.0}}], "agreement_of_the_functionals": {"shifts_whose_sign_they_agree_on": 5, "shifts_whose_sign_they_disagree_on": 0, "their_mean_span": "0.12 eV, or 7% of the shifts' mean size"}, "clean_face's_top_atoms'_binding_energies_in_r²SCAN_eV": ["W bonded to 10 W, 0.0 Å deep: 31.16", "W bonded to 14 W, 2.2 Å deep: 31.40"], "structure": {"about": "In Å, with z along the outward normal. The atoms with lines are numbered, and the rest of the species and the slab's nearest atoms follow.", "cell_ang": [[10.951, 0.0, 0.0], [-3.65, 10.325, 0.0], [0.0, 0.0, 20.0]], "atoms": ["Hf1 0.00 0.00 0.00", "Br2 2.39 1.25 0.15", "Br3 1.10 -2.35 0.52", "W4 1.81 2.59 -2.31", "W5 0.00 0.00 -2.53", "Br -2.39 -1.26 0.15", "Br -1.11 2.35 0.52", "W -0.94 -1.33 -4.55", "W 0.93 1.33 -4.55", "W 2.74 3.88 -4.50", "W 0.90 5.15 -2.34", "W 0.92 -2.56 -2.22", "W -0.93 2.56 -2.22", "W 2.77 0.01 -2.31", "W -2.77 -0.01 -2.31", "W 4.59 2.59 -2.37", "W -1.82 -2.59 -2.31", "W -1.83 1.30 -4.52", "W 1.82 -1.30 -4.52", "W 0.00 3.87 -4.50", "W 3.65 1.29 -4.51", "W 3.65 5.16 -2.35"]}, "run_times": ["the ground state of a slab in VASP, in PBEsol and then RPBE and then r²SCAN (69 atoms): 4,571 s on 16 vCPUs (Intel Xeon).", "a core hole of a slab in VASP, in PBEsol and then RPBE and then r²SCAN, 5 runs (69 atoms): 4,082 to 7,917 s each on 16 vCPUs (AMD EPYC, Intel Xeon)."]}